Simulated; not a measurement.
{"formula": "TlPO2F2", "space_group": "Cmcm", "property": "spin–orbit splittings at the band edges", "method": {"name": "r²SCAN with spin–orbit coupling", "program": "dft", "known_error": "In our tests on 11 semiconductors with no atom heavier than tellurium, r²SCAN's split-off energies were typically 5% under the measured ones (in Carrier and Wei, arXiv:cond-mat/0403409), while its gaps are usually too narrow, and its spin splittings have had only one test against measurement (Sakano et al., arXiv:1205.3005)."}, "notes": ["The bands, and so the gap, were made self-consistent with spin–orbit coupling, with no atom moved.", "The crystal has an inversion, which with time reversal keeps every level twofold, so no band's spins are split.", "Coordinates of k are in the reciprocal axes of the conventional cell.", "The remaining notes are on the crystal's structure and ground state.", "The gap in r²SCAN+rVV10 is typically 20 to 30% too narrow, by our tests.", "With spin–orbit coupling a gap in r²SCAN+rVV10 is usually too narrow, so it needn't be nearer the real one than the gap without."], "caution": "The crystal's structure or ground state is in some doubt; see the notes after the results.", "structure": {"cell": {"a": 6.282, "b": 7.471, "c": 8.267}, "sites": [["Tl", "4a", 0, 0, 0], ["P", "4c", 0, 0.5077, 0.25], ["O", "8g", 0.2067, 0.6028, 0.25], ["F", "8f", 0, 0.3687, 0.1072]], "relaxed_in": "r²SCAN+rVV10", "starting_structure": "a calculated one, made by putting other elements into a structure from the Materials Project or the Crystallography Open Database and relaxing it with the learned potential PET-OMat"}, "values": {"r²SCAN_gap_without_the_coupling_eV": 4.51, "r²SCAN_gap_with_the_coupling_eV": 4.27, "valence_top_at": "near k = (0.42, 0.03, 0)", "conduction_bottom_at": "Γ", "valence_spin_splitting_meV": 0, "valence_spin_splitting_coefficient_α_eV_Å": 0, "conduction_spin_splitting_meV": 0, "conduction_spin_splitting_coefficient_α_eV_Å": 0}, "ground_state": {"method": "r²SCAN+rVV10", "program": "dft", "energy_above_hull_meV_per_atom": 38, "magnetic_order": "none"}, "notes_on_the_results": {"notes": ["Without the coupling, neither edge is a threefold level that lies clear of the other bands, so no split-off energy is given.", "The remaining notes are on the crystal's structure and ground state.", "The crystal's relaxation moved far from the starting structure.", "Another structure of this formula, one from our own calculations in space group C2/c, lies 29 meV per atom below the crystal."]}, "run_times": {"this_property": ["r²SCAN single point, 2 runs (12 atoms): 7 s (48 k-points) and 8 s (216 k-points) on 4 vCPUs.", "r²SCAN single point with band energies, 3 runs (12 atoms, 48 k-points): from 9 s (bands at 78 k-points) to 10 s (bands at 9 k-points) on 4 vCPUs, summing to 29 s.", "r²SCAN+SOC single point with band energies (12 atoms, 48 k-points, with a search for the band edges over many further k-points): 9 s on 16 vCPUs (AMD EPYC).", "Together these used 5.3 vCPU-minutes."]}}